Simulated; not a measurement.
{"formula": "TmMn2Ge2", "space_group": "I4/mmm", "property": "magnetic moments under pressure", "method": {"name": "r²SCAN, from cells of slightly less and more volume with the shape and atoms relaxed, at 0 K", "program": "our DFT code", "known_error": "In our tests of r²SCAN on three strongly magnetic metals, the net moment's fall with pressure was within 12% of the measured one in two of them, but three times too small in YFe₂, and in 29 crystals whose d ln m/d ln V was 1 or more, another meta-GGA found no magnetic order in half, and typically differed by a factor of two in the rest; none of those tests used our PAW files with 4f in the core."}, "notes": ["r²SCAN can give V, Cr or Mn moments that are too large, or that the real metal lacks, and may then make it far too soft. In one test, on ten metals in which a third or more of the atoms were of those elements and had at least 1 μB, three bulk moduli were 24 to 43% below the measured ones, and the rest within 18%.", "The remaining notes are on the crystal's structure and ground state.", "Tm is calculated as trivalent, with its 4f electrons held in the core, so their moment and levels are left out. Its PAW file is pslibrary's, regenerated with an added f projector that was set by agreement with VASP.", "r²SCAN can give a metal moments that are too large, or that the real one lacks, and can choose the wrong order.", "r²SCAN's large moments on Mn made several metals' volumes over 5% too large in our tests."], "caution": "The crystal's structure or ground state is in some doubt; see the notes after the results.", "structure": {"cell": {"a": 4.033, "c": 10.839}, "sites": [["Tm", "2a", 0, 0, 0], ["Mn", "4d", 0, 0.5, 0.25], ["Ge", "4e", 0, 0, 0.3854]], "relaxed_in": "r²SCAN", "starting_structure": "a calculated one from the Materials Project"}, "values": {"log_moment_slope_with_log_volume": 0.75, "hydrostatic_bulk_modulus_GPa": 87.2}, "ground_state": {"method": "r²SCAN", "program": "our DFT code", "energy_above_hull_meV_per_atom": 0, "magnetic_order_without_4f_moments": "antiferromagnetic"}, "notes_on_the_results": {"notes": ["With 2% less and more volume (steps of 0.02 in ln V), and the shape and atoms relaxed, in the same magnetic order, the pressure changes by +1.82 and −1.67 GPa, which is a bulk modulus of 87.2 GPa. Each 1% of volume changes a by 0.34% and c by 0.32%.", "The integral of the spin density's size, which is 1.59 μB per atom, changes by −1.53% when squeezed and by +1.46% when stretched, so d ln m/d ln V is 0.75.", "The remaining notes are on the crystal's structure and ground state.", "In its magnetic order, a distortion shifts atoms by up to 0.03 Å, which is averaged out in the structure that is given."]}, "run_times": {"this_property": ["Our DFT code, r²SCAN relaxation in a fixed cell, 5 runs (20 atoms, 288 k-points, spin-polarised): from 45 s (2 steps) to 1.7 min (4 steps) on 16 vCPUs (AMD EPYC), summing to 6.0 min."]}}